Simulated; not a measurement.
{"formula": "Rh2Ge", "space_group": "Fm-3m", "property": "band gap", "method": {"name": "HSE06, without phonons or spin–orbit coupling", "program": "dft", "known_error": "In our tests HSE06 closed several narrow gaps, of up to 0.3 eV, and an optical one of 0.75 eV. A zero can also be false where the real crystal has a lower symmetry."}, "structure": {"cell": {"a": 5.702}, "sites": [["Rh", "8c", 0.25, 0.25, 0.25], ["Ge", "4a", 0, 0, 0]], "relaxed_in": "r²SCAN", "starting_structure": "a calculated one from the Alexandria database"}, "values": {"band_gap_eV": 0.0}, "ground_state": {"method": "r²SCAN", "program": "dft", "energy_above_hull_meV_per_atom": 60, "band_gap_eV": 0.0, "magnetic_order": "none"}, "notes_on_the_results": {"notes": ["The remaining notes are on the crystal's structure and ground state.", "The crystal lies 60 meV per atom above another structure of this formula, a measured one (COD 9009208) in space group Pnma."]}, "run_times": {"this_property": ["HSE06 single point with band energies (3 atoms, 7×7×7 k-mesh, bands at 5 k-points): 17 s on 16 vCPUs (Intel Xeon)."]}}